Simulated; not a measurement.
{"formula": "BaTb2S4", "space_group": "Pnma", "property": "point defect", "of": {"defect": "K on Ba's site"}, "method": {"name": "HSE06 supercell at one k-point, with the atoms held where r²SCAN+rVV10 left them after a search in PBEsol, and corrected for its size", "program": "VASP 6.6.1, with our DFT code for the band gap and the permittivities, and pydefect 0.10.1 for the correction"}, "notes": ["Charges from +1 to −1 were calculated, in a supercell of 84 atoms whose images lie 12.1 Å apart. There, at one mean-value k-point, away from Γ, VASP relaxed ten defect structures with PBEsol, and then, with r²SCAN+rVV10, the best at each charge that the defect held. A relaxation stops, often at its first step in the second functional, once it is predicted to gain under 4 meV more in the first or 8 meV in the second, and that gain is counted. One that runs out of steps may have up to 50 meV left. The size correction (after Kumagai and Oba) uses a static permittivity of 13.7 to 15.5 by axis.", "This K has no valence electron left to give once the defect's charge is −1, so at +1 the further holes are on the host's atoms. Only the nearest neighbours are listed, so longer bonds may be left out.", "The remaining notes are on the crystal's structure and ground state.", "Tb is calculated as trivalent, with its 4f electrons held in the core, so their moment and levels are left out. Its PAW file is pslibrary's, regenerated with an added f projector that was set by agreement with VASP.", "The gap in r²SCAN+rVV10 is usually too narrow, but the 4f levels that are left out, above all Pr's and Tb's, can really lie inside a wide gap, and make the real one narrower still."], "caution": "Some of these results are doubtful; see the notes after them.", "values": {"host_band_gap_eV": 2.58, "stable_charges": [1, -1], "transition_levels": [{"charges": "+1/-1", "above_valence_band_eV": 0.31, "below_conduction_band_eV": 2.26}]}, "structure": {"cell": {"a": 12.22, "b": 4.044, "c": 14.525}, "sites": [["Ba", "4c", 0.2432, 0.25, 0.1614], ["Tb", "4c", 0.0697, 0.25, 0.392], ["Tb", "4c", 0.0781, 0.25, 0.8979], ["S", "4c", 0.0808, 0.25, 0.5781], ["S", "4c", 0.2916, 0.25, 0.8345], ["S", "4c", 0.3737, 0.25, 0.5229], ["S", "4c", 0.4791, 0.25, 0.2827]], "relaxed_in": "r²SCAN+rVV10", "starting_structure": "a calculated one from the Materials Project"}, "ground_state": {"method": "r²SCAN+rVV10", "program": "our DFT code", "energy_above_hull_meV_per_atom": 0, "magnetic_order_without_4f_moments": "none"}, "notes_on_the_results": {"notes": ["VASP then ran HSE06 on three of the defect's structures and on the perfect cell, with the atoms held. Those are the states that were stable in r²SCAN or might become so, and the hybrid hasn't tested any other charge. The valence-band top is the perfect cell's highest level, moved by r²SCAN's step from its k-point to the true top, and the gap of 2.6 eV is HSE06's by our DFT code. The 4f electrons of Tb are held in the core, so any band edge, level or trapping that they would bring is left out.", "As the Fermi level rises through the gap, the defect's charge goes from +1 to −1. (+1/−1) lies 0.31 eV above the valence-band top and 2.26 eV below the conduction-band bottom. It takes more than one electron at once (negative U), and there the charge 0 lies 0.25 eV higher by a hydrogen-like estimate.", "Counting from the valence-band top, the study from r²SCAN+rVV10's energies, in the same gap, has (+1/−1) at 0.21 eV.", "At a charge of −1, it has 8 S at 3.22 to 3.44 Å and 1 Tb at 3.90 Å, where Ba had 8 S at 3.19 to 3.38 Å and 1 Tb at 3.96 Å. At a charge of +1, it has 8 S at 3.04 to 3.37 Å, where Ba had 8 S at 3.19 to 3.38 Å, and one S atom has moved 1.0 Å off its site, and two S have formed a bond of 2.13 Å.", "HSE06 often makes so wide a gap too narrow, by a few tenths of an eV or, in the widest, by over 2 eV, so levels may lie further from one edge or both than is given, and one just inside the true gap may be missed."], "on_the_method": {"known_error": "Only two deep acceptors' levels were checked, which were 0.06 and 0.13 eV deeper than measured."}}, "run_times": {"this_property": ["Our DFT code, r²SCAN single point (28 atoms, 12 k-points): 29 s on 4 vCPUs (Intel Xeon).", "Our DFT code, r²SCAN single point (28 atoms, 81 k-points): 12 s on 16 vCPUs (Intel Xeon).", "Our DFT code, r²SCAN single point with band energies (28 atoms, 12 k-points, bands at 45 k-points): 22 s on 16 vCPUs (Intel Xeon).", "Our DFT code, r²SCAN single point with band energies, 2 runs (28 atoms, bands at 4 k-points): 35 s (24 k-points) and 40 s (12 k-points) on 4 vCPUs (Intel Xeon).", "Our DFT code, HSE06 single point (28 atoms, 12 k-points): 2.6 min on 32 vCPUs (Intel Xeon).", "Our DFT code, r²SCAN DFPT Γ-point phonons, permittivity and Born charges with their ground state (28 atoms, 24 k-points, 160-point k-mesh for the field's response in a reduced basis): 34 min on 16 vCPUs (Intel Xeon).", "pydefect, finite-size charge corrections, 20 runs: 2 to 5 s each on 4 vCPUs (AMD EPYC), summing to 54 s.", "Its runs, timed or not, include those on the perfect crystal, and the semilocal search for the defect's structures."]}}